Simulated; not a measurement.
{"title": "C₂H₂(g) → C₂H₂*, at the two atoms of one dimer (bare Si and bare Si) on Si(001)-2×1", "sort": "addition to dangling bonds", "process": "epitaxy on Si from the vapour, or its doping, pretreatment or contamination", "equation": "C₂H₂(g) → C₂H₂*", "surface": "Si(001)-2×1: rows of dimers, eight to a cell. It is clean. The site is the two atoms of one dimer (Si and Si), which are bare. In the equation, * marks a group on the surface.", "molecules": ["acetylene"], "series": [{"series": "addition to dangling bonds, as the reaction changes (crystal: Si; face: (001)-2×1; cover of the other sites: none; at the two atoms of one dimer (bare Si and bare Si))", "what_changes": "the reaction", "here": "C₂H₂(g) → C₂H₂*"}, {"series": "addition to dangling bonds, as the crystal changes (reaction: C₂H₂(g) → C₂H₂*; face: (001)-2×1; cover of the other sites: none; site: the two atoms of one dimer)", "what_changes": "the crystal", "here": "Si, at the two atoms of one dimer (bare Si and bare Si)"}, {"series": "addition to dangling bonds, as the face changes (reaction: C₂H₂(g) → C₂H₂*; crystal: Si; cover of the other sites: none)", "what_changes": "the face", "here": "(001)-2×1, at the two atoms of one dimer (bare Si and bare Si)"}, {"series": "addition to dangling bonds, as the cover of the other sites changes (reaction: C₂H₂(g) → C₂H₂*; crystal: Si; face: (001)-2×1; at the two atoms of one dimer (bare Si and bare Si))", "what_changes": "the cover of the other sites", "here": "none"}, {"series": "addition to dangling bonds, as the site changes (reaction: C₂H₂(g) → C₂H₂*; crystal: Si; face: (001)-2×1; cover of the other sites: none)", "what_changes": "the site", "here": "at the two atoms of one dimer (bare Si and bare Si)"}, {"series": "addition to dangling bonds, as the site's atoms change (reaction: C₂H₂(g) → C₂H₂*; crystal: Si; face: (001)-2×1; cover of the other sites: none; site: the two atoms of one dimer)", "what_changes": "the site's atoms", "here": "at the two atoms of one dimer (bare Si and bare Si)"}], "method": {"slab": "The slab has 7 atomic layers, and was built at the bulk's r²SCAN+rVV10 lattice constants. Its lowest two layers are held, as is the underside's ending of H. The top's reconstruction and cover were chosen, and weren't tested against others. For this record DFT relaxed all but the 64 held atoms of the slab's 144 (Si₁₁₂H₃₂), in a periodic cell of 15.37 by 15.37 Å at 90° (2.36 nm²) that is 25 Å high.", "dft": "Plane-wave PAW DFT in our DFT code, with a cutoff of 510 eV (around which the plane waves fade out), the single k-point (0.25, 0.25), Gaussian smearing of 0.02 eV and a dipole correction. Each gas is one molecule in a box, at the same cutoff. Structures were converged on r²SCAN+rVV10's own forces, to 0.03 eV/Å unless a doubt says otherwise, by our optimiser, in which a learned potential only chooses the next point. Each energy is then a single point with a search for lower electronic states, magnetic ones included. The values in HSE06-D3(BJ), rev-vdW-DF2 and RPBE are such single points on r²SCAN+rVV10's structures, and not those methods' own minima or saddles. RPBE has no dispersion term, so can put a state that dispersion binds, as it does a large adsorbed molecule, far too high.", "search": "Paths were searched with the potential PET-MAD (PET-MAD-S 1.6, learned from r²SCAN without spin), with D3(BJ) added. From 1 choice of reacting atoms it relaxed 106 poses with the bonds half made, tried to climb from 15 of them to saddles, and drove the bonds from 10 other starts, and found 10 paths, repeats included. One of the lowest paths was then tried in DFT. Each saddle has a negative curvature in DFT, and was followed down on both sides. A lower path, or another reaction altogether, may exist. Any barrier between the gas and the path's start wasn't searched for in DFT.", "zero_point_terms": "They are harmonic, from the vibrations of 10 atoms at and around the reacting bonds, with all the others held. Each is for r²SCAN+rVV10's own states, and needn't suit a method whose value is between others.", "warnings": "The optimiser's points go through the program's interface for dynamics, which can warn of a trajectory's energy whenever the search jumps to an unrelated structure. A real change of electronic state at a given structure shows against its single point, and is then listed as a doubt."}, "known_errors": ["This sort of step missed our check against measurements. Against the measured activation energy of acetylene's sticking on Si(001), with zero-point terms added and the lowest of our mechanisms, r²SCAN+rVV10 was 0.50 eV too low (311% of its size). On the same structures the error was 0.48 eV (302%) in HSE06-D3(BJ), 0.41 eV (255%) in rev-vdW-DF2, 0.01 eV (6%) in RPBE. An apparent activation energy of sticking is only a rough measure of the saddle's energy from the gas.", "In 94 random steps of this kind, a second search with two to four times the tries found a path more than 0.1 eV lower, or one with no barrier, in 6, where barriers averaged 1.0 eV. Six slower ones hadn't ended, and neither search can find a mechanism that wasn't among its routes.", "On our structures, mostly of non-metals, VASP's single points repeated 133 of r²SCAN+rVV10's barriers to 0.008 eV on average (1% of their mean size), and 159 reaction energies to 0.012 eV (1%). A finer k-mesh moved such values by under 0.01 eV on average (under 1%), and by 0.17 eV at most.", "Energies are electronic ones, extrapolated to no smearing, with no zero-point, thermal or entropy terms and no spin–orbit coupling. They hold for this slab and coverage, and the slab's size wasn't varied for this case."], "doubts": ["Some of these results are doubtful; see the notes after them."], "reacting_bonds": {"site_and_mechanism": "one C atom bonds to each site", "bonds_to_form": ["C145–Si11", "C146–Si12"]}, "outcome": "One saddle was found on the path.", "values": [{"quantity": "barrier", "definition": "The energy of the saddle less that of the adsorbed complex. The path itself starts 0.04 eV above the latter, and no barrier between those two was calculated.", "eV": {"r²SCAN+rVV10": 0.05, "HSE06-D3(BJ)": 0.08, "rev-vdW-DF2": 0.04, "RPBE": 0.0}, "agreement": "The slab's 3 methods with dispersion span 0.04 eV.", "zero_point_term_to_add_eV": {"r²SCAN+rVV10": 0.0}}, {"quantity": "saddle's energy from the gas", "definition": "The energy of the saddle less that of the reactants apart. It's negative where the saddle lies below the gas's level.", "eV": {"r²SCAN+rVV10": -0.67, "HSE06-D3(BJ)": -0.66, "rev-vdW-DF2": -0.58, "RPBE": -0.17}, "agreement": "The slab's 3 methods with dispersion agree on the sign, and span 0.09 eV, or 13% of r²SCAN+rVV10's value. RPBE, without dispersion, has the same sign as r²SCAN+rVV10.", "zero_point_term_to_add_eV": {"r²SCAN+rVV10": 0.02}}, {"quantity": "reverse barrier", "definition": "The energy of the saddle less that of the path's end.", "eV": {"r²SCAN+rVV10": 2.36, "HSE06-D3(BJ)": 2.4, "rev-vdW-DF2": 2.18, "RPBE": 2.18}, "agreement": "The slab's 3 methods with dispersion span 0.22 eV, or 9% of r²SCAN+rVV10's value.", "zero_point_term_to_add_eV": {"r²SCAN+rVV10": -0.13}}, {"quantity": "adsorption energy, with a bond of the step's already formed", "definition": "The energy of the adsorbed complex less that of the reactants apart. In that state Si12–C146 formed already, so the step has begun. Only places near the reacting sites were searched.", "eV": {"r²SCAN+rVV10": -0.73, "HSE06-D3(BJ)": -0.74, "rev-vdW-DF2": -0.62, "RPBE": -0.16}, "agreement": "The slab's 3 methods with dispersion agree on the sign, and span 0.12 eV, or 16% of r²SCAN+rVV10's value. RPBE, without dispersion, has the same sign as r²SCAN+rVV10.", "zero_point_term_to_add_eV": {"r²SCAN+rVV10": 0.02}}, {"quantity": "reaction energy", "definition": "The energy of the path's end less that of the reactants apart. It's negative where the step releases energy. The product is the minimum in which this path ends, and may not be the lowest.", "eV": {"r²SCAN+rVV10": -3.03, "HSE06-D3(BJ)": -3.06, "rev-vdW-DF2": -2.76, "RPBE": -2.34}, "agreement": "The slab's 3 methods with dispersion agree on the sign, and span 0.30 eV, or 10% of r²SCAN+rVV10's value. RPBE, without dispersion, has the same sign as r²SCAN+rVV10.", "zero_point_term_to_add_eV": {"r²SCAN+rVV10": 0.15}}], "rate_constants": {"about": "log₁₀ of rates in s⁻¹ over one saddle at one site, by harmonic transition-state theory. Each takes its method's energies, and r²SCAN+rVV10's quantum vibrations of the atoms that the zero-point terms cover, with those under 50 cm⁻¹ raised to that. The spread is that of the methods with dispersion. It isn't the whole error, since tunnelling, other paths, anharmonic motion and the other atoms' entropy are left out. None is given where a barrier is too low for the theory, or from a molecule that the method binds by under 3kT. They haven't been checked against measurements, and aren't rates of growth or etching.", "tables": [{"of": "From the adsorbed complex over the saddle. The molecule can desorb instead, so this doesn't rank gases by how readily they react.", "rates": [{"celsius": 400, "log10_per_second": {"r²SCAN+rVV10": 11.9, "HSE06-D3(BJ)": 11.7, "rev-vdW-DF2": 12.0, "RPBE": null}, "spread_in_decades": 0.3}, {"celsius": 600, "log10_per_second": {"r²SCAN+rVV10": 12.0, "HSE06-D3(BJ)": 11.8, "rev-vdW-DF2": 12.1, "RPBE": null}, "spread_in_decades": 0.3}, {"celsius": 800, "log10_per_second": {"r²SCAN+rVV10": 12.0, "HSE06-D3(BJ)": 11.9, "rev-vdW-DF2": 12.1, "RPBE": null}, "spread_in_decades": 0.2}, {"celsius": 1000, "log10_per_second": {"r²SCAN+rVV10": 12.1, "HSE06-D3(BJ)": 12.0, "rev-vdW-DF2": 12.1, "RPBE": null}, "spread_in_decades": 0.1}]}, {"of": "Backwards from the path's end over the saddle.", "rates": [{"celsius": 400, "log10_per_second": {"r²SCAN+rVV10": -2.6, "HSE06-D3(BJ)": -2.9, "rev-vdW-DF2": -1.3, "RPBE": -1.2}, "spread_in_decades": 1.6}, {"celsius": 600, "log10_per_second": {"r²SCAN+rVV10": 1.4, "HSE06-D3(BJ)": 1.1, "rev-vdW-DF2": 2.4, "RPBE": 2.5}, "spread_in_decades": 1.3}, {"celsius": 800, "log10_per_second": {"r²SCAN+rVV10": 3.9, "HSE06-D3(BJ)": 3.7, "rev-vdW-DF2": 4.8, "RPBE": 4.8}, "spread_in_decades": 1.1}, {"celsius": 1000, "log10_per_second": {"r²SCAN+rVV10": 5.7, "HSE06-D3(BJ)": 5.5, "rev-vdW-DF2": 6.4, "RPBE": 6.4}, "spread_in_decades": 0.9}]}]}, "notes": ["HSE06-D3(BJ)'s values are less sure, since the program warned of the surface before the step, the saddle, the path's end and the adsorbed complex (dispersion reference change)."], "states": {"about": "All of these are r²SCAN+rVV10's, unless a key names another method. An atom's number is its place in the cell, and a bonded neighbour is any atom within about 1.3 times the sum of the covalent radii, which at a saddle can be a mere contact. Energies count from the surface before the step, with any arriving gas far away. An imaginary wavenumber is from DFT's curvature along a direction that the optimiser's model gave, so its size is a lower limit. Stiff vibrations are the harmonic ones above 1300 cm⁻¹, of the atoms around the reacting bonds alone. Bader's charges are left out where their basins were doubtful, and on a slab with covalent bonds between like atoms, where their signs can mislead. Löwdin's are on another scale, and are too positive by the electrons that their orbitals miss, as their mean shows. A slab's gap and edges are those of the whole thin slab at its k-points, surface states and underside included, so they aren't the material's own. Those points omit Γ, so they can overstate even the slab's gap, and serve only to compare states. Where a molecule has no bound empty level, its LUMO is a state of its box. The dipole is the whole cell's, and is positive where its positive end is on top.", "in_order": [{"state": "the surface before the step", "is": "a minimum", "bonded_neighbours_Å": {"Si11": "Si12 2.34, Si23 2.39, Si27 2.39", "Si12": "Si24 2.33, Si28 2.33, Si11 2.34"}, "loewdin_charges_e": {"Si11": -0.12, "Si12": 0.24, "mean of all atoms": 0.04}, "gap_eV": {"r²SCAN+rVV10": 0.58, "HSE06-D3(BJ)": 0.96}, "band_edges_from_the_vacuum_eV": {"r²SCAN+rVV10": {"highest_filled": -5.34, "lowest_empty": -4.76}, "HSE06-D3(BJ)": {"highest_filled": -5.51, "lowest_empty": -4.55}}, "dipole_e_Å": -0.33}, {"state": "the arriving gas", "is": "a molecule of C₂H₂", "stiff_vibrations_per_cm": [2062, 3416, 3518], "bonded_neighbours_Å": {"C145": "H148 1.06, C146 1.20", "C146": "H147 1.06, C145 1.20"}, "loewdin_charges_e": {"C145": -0.16, "C146": -0.16, "mean of all atoms": 0.05}, "homo_lumo_gap_eV": {"r²SCAN+rVV10": 7.35, "HSE06-D3(BJ)": 7.76}}, {"state": "the adsorbed complex", "is": "a minimum off the path, the lowest that was found with the gas whole, which may lie at another site", "energy_eV": -0.73, "lengths_Å": {"C146–Si12": 2.06, "C145–Si12": 2.24}, "stiff_vibrations_per_cm": [1848, 3243, 3355], "bonded_neighbours_Å": {"Si12": "C146 2.06, C145 2.24, Si24 2.37, Si28 2.40, Si11 2.43", "C145": "H148 1.07, C146 1.23, Si12 2.24", "C146": "H147 1.08, C145 1.23, Si12 2.06"}, "loewdin_charges_e": {"Si12": 0.35, "C145": -0.07, "C146": -0.16, "mean of all atoms": 0.04}, "gap_eV": {"r²SCAN+rVV10": 0.62, "HSE06-D3(BJ)": 1.0}, "dipole_e_Å": -0.02, "other_bonds_since_the_reactants": "Si12–C145 formed"}, {"state": "the path's start", "is": "a minimum", "energy_eV": -0.68, "lengths_Å": {"C145–Si11": 3.2, "C146–Si12": 2.08}, "other_bonds_since_the_reactants": "Si12–C145 formed"}, {"state": "the saddle", "is": "a saddle", "energy_eV": -0.67, "lengths_Å": {"C145–Si11": 3.02, "C146–Si12": 2.0}, "imaginary_wavenumber_per_cm": 102, "stiff_vibrations_per_cm": [1802, 3197, 3404], "bonded_neighbours_Å": {"Si11": "Si23 2.40, Si27 2.40, Si12 2.47", "Si12": "C146 2.00, C145 2.32, Si24 2.37, Si28 2.37, Si11 2.47", "C145": "H148 1.07, C146 1.24, Si12 2.32", "C146": "H147 1.08, C145 1.24, Si12 2.00"}, "loewdin_charges_e": {"Si11": -0.19, "Si12": 0.37, "C145": -0.04, "C146": -0.21, "mean of all atoms": 0.04}, "gap_eV": {"r²SCAN+rVV10": 0.61, "HSE06-D3(BJ)": 0.99}, "dipole_e_Å": 0.09}, {"state": "the path's end", "is": "a minimum", "energy_eV": -3.03, "lengths_Å": {"C145–Si11": 1.89, "C146–Si12": 1.9}, "stiff_vibrations_per_cm": [1489, 3095, 3122], "bonded_neighbours_Å": {"Si11": "C145 1.89, Si23 2.35, Si27 2.35, Si12 2.36", "Si12": "C146 1.90, Si24 2.35, Si28 2.35, Si11 2.36", "C145": "H148 1.09, C146 1.35, Si11 1.89", "C146": "H147 1.09, C145 1.35, Si12 1.90"}, "loewdin_charges_e": {"Si11": 0.33, "Si12": 0.3, "C145": -0.34, "C146": -0.32, "mean of all atoms": 0.04}, "gap_eV": {"r²SCAN+rVV10": 0.64, "HSE06-D3(BJ)": 1.02}, "dipole_e_Å": -0.08}]}, "structures": {"about": "Positions in Å of the reacting groups and the atoms that hold them, with the vacuum along +z. The slab is periodic in its plane, so two bonded atoms may be printed a cell apart. The minima and saddles are r²SCAN+rVV10's.", "the path's start": "Si11 8.31 7.69 15.33; Si12 10.75 7.69 14.81; Si23 7.82 5.88 13.81; Si24 11.39 5.66 13.76; Si27 7.82 9.49 13.81; Si28 11.39 9.71 13.76; C145 11.01 7.69 17.05; C146 12.07 7.69 16.42; H147 13.14 7.68 16.27; H148 10.17 7.69 17.71", "the saddle": "Si11 8.31 7.69 15.30; Si12 10.73 7.69 14.80; Si23 7.82 5.87 13.80; Si24 11.39 5.66 13.76; Si27 7.82 9.50 13.80; Si28 11.39 9.71 13.76; C145 10.71 7.69 17.12; C146 11.79 7.69 16.51; H147 12.87 7.69 16.55; H148 9.87 7.69 17.78", "the path's end": "Si11 8.51 7.69 14.91; Si12 10.87 7.69 14.90; Si23 7.76 5.78 13.77; Si24 11.44 5.69 13.81; Si27 7.76 9.60 13.77; Si28 11.44 9.69 13.81; C145 8.99 7.68 16.74; C146 10.35 7.68 16.73; H147 10.95 7.68 17.63; H148 8.39 7.68 17.64"}, "notes_on_the_results": {"doubts": ["One of the potential's lowest adsorbed complexes reacted as DFT relaxed it, by this step or another, so there may be a way with no barrier, or a deeper well before the saddle."]}, "run_times": ["relaxations with the learned potential PET-MAD and D3(BJ) (144 atoms): 34 s on 8 vCPUs (AMD EPYC).", "r²SCAN+rVV10 relaxation in our DFT code, with the learned potential PET-MAD choosing the steps, 5 runs (144 to 148 atoms): 44 to 410 s each on 16 vCPUs (AMD EPYC).", "r²SCAN+rVV10 single point in our DFT code, with a search for lower electronic states, 8 runs (144 to 148 atoms): 110 to 169 s each on 16 vCPUs (AMD EPYC).", "search for the step's paths with the learned potential PET-MAD and D3(BJ) (148 atoms): 1,636 s on 16 vCPUs (AMD EPYC).", "r²SCAN+rVV10 relaxation of a molecule in our DFT code, with the learned potential PET-MAD choosing the steps (4 atoms): 30 s on 8 vCPUs (AMD EPYC).", "r²SCAN+rVV10 single point of a molecule in our DFT code, with a search for lower electronic states (4 atoms): 27 s on 8 vCPUs (AMD EPYC).", "r²SCAN+rVV10 search for saddles and their ends in our DFT code, with the learned potential PET-MAD choosing the steps (148 atoms): 370 s on 16 vCPUs (AMD EPYC).", "rev-vdW-DF2 single point of a molecule in our DFT code, with a search for lower electronic states (4 atoms): 10 s on 8 vCPUs (AMD EPYC).", "RPBE single point of a molecule in our DFT code, with a search for lower electronic states (4 atoms): 5 s on 8 vCPUs (AMD EPYC).", "HSE06-D3(BJ) single point of a molecule in our DFT code, with a search for lower electronic states (4 atoms): 11 s on 8 vCPUs (AMD EPYC).", "rev-vdW-DF2 single point in our DFT code, with a search for lower electronic states (144 atoms): 54 s on 16 vCPUs (AMD EPYC).", "RPBE single point in our DFT code, with a search for lower electronic states (144 atoms): 43 s on 16 vCPUs (AMD EPYC).", "HSE06-D3(BJ) single point in our DFT code, with a search for lower electronic states (144 atoms): 22 s on one H200.", "rev-vdW-DF2 single points on 3 structures in our DFT code, with a search for lower electronic states (148 atoms): 165 s on 16 vCPUs (AMD EPYC).", "RPBE single points on 3 structures in our DFT code, with a search for lower electronic states (148 atoms): 160 s on 16 vCPUs (AMD EPYC).", "HSE06-D3(BJ) single points on 3 structures in our DFT code, with a search for lower electronic states (148 atoms): 69 s on one H200.", "r²SCAN+rVV10 force constants by finite differences in our DFT code, 4 runs (144 to 148 atoms): 332 to 668 s each on 16 vCPUs (AMD EPYC).", "r²SCAN+rVV10 force constants by finite differences in our DFT code (4 atoms): 42 s on 8 vCPUs (AMD EPYC)."]}